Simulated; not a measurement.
{"film": "amorphous Y₂Si₂O₇", "gas": "H₂", "method": "Plane-wave PAW DFT in VASP 6.6.1, at Γ, in fixed periodic cells with one neutral molecule or atom of the gas. The learned potential PET-MAD-S 1.6, with D3, proposed the sites and paths, and chose the optimiser's steps. Any structure here was then relaxed on r²SCAN+rVV10's own forces, with a cutoff of 400 eV and VASP's standard PAW datasets for most non-metals. Those settings also gave the vibrations, and leave multiple bonds such as N₂'s about 1% too long. Energies are single points at those structures, with more accurate datasets and a cutoff of 600 eV, in r²SCAN+rVV10, rev-vdW-DF2, PBE0-D3(BJ) and r²SCAN. The last lacks long-range dispersion, and any of them may prefer another site or path than the first's. Spin is assumed to be absent. Energies have no zero-point or thermal term, unless they say so.", "cells": "The film is modelled by 5 periodic cells, with no surface, which were chosen from 8 for a low energy and a wide gap. They were quenched from the melt, with springs to keep hot anions from pairing: 5 by the learned potential NEP89, under 1 GPa, at a median of about 9 K/ps. The learned potential PET-MAD-S 1.6 then annealed each briefly and kept whichever of 210 or more local disturbances lowered it, and r²SCAN+rVV10 relaxed it to zero stress. This case tried 5 of them, with their atoms relaxed again in VASP.", "check_against_measurements": "This case has no verdict of its own. r²SCAN+rVV10's medians, with zero-point energy, were compared with measurements by marks that were set beforehand. For He, Ne, H₂, O₂, Ar and N₂ in plain, melt-quenched amorphous SiO₂ they're 0.07 eV from silica glass's heats of solution on average, and five bind too strongly. That passes the mark of 0.1 eV, but is 64% of their mean size, so it shows little more than that they're small. SiO₂ of ordinary density that was built by bond switching does the same.", "known_errors": "These are in r²SCAN+rVV10, with percentages of the values' mean size. A case's cells scatter by 0.12 eV (33%) on average, as a standard deviation, so a median of five is itself rough. In cells of 22 films, nearly all of light elements, eight k-points, relaxing at the final settings, or single points in a second code (our DFT code) each moved the value by at most 0.006 eV (under 2%) on average, as did eight copies of the cell with one molecule, in the learned potential. A harder search from another seed found a site more than 0.05 eV lower in 1 of 30 cells, by 0.38 eV (57% of that one).", "film_alone": {"atoms_in_a_cell": {"O": 70, "Si": 20, "Y": 20}, "density_g_per_cm3": 4.0, "median_gap_at_Γ_eV": {"r²SCAN+rVV10": 4.72, "rev-vdW-DF2": 4.17, "PBE0-D3(BJ)": 6.71, "r²SCAN": 4.83}}, "definitions": "A cell's energy of solution is that of moving one molecule or atom from the vacuum to the lowest site found in that cell, and is negative where it binds. The gas has to stay whole, with no new covalent bond, though it may bind to a metal's ion, and H₂O, NH₃, HF and H₂ to any cation. The potential relaxed it from dozens of starts in each cell, and r²SCAN+rVV10 from the lowest few of those. A real film also has rare sites that cells so small lack, which could hold the first of a gas more tightly. The gas's vibrations are harmonic, with the film held. One whose force constant is negative or under 0.05 eV/Å² is listed as soft, and is raised to that wherever it's used. The film's strain energy is that of its atoms as they stand, with the gas taken away, minus the relaxed film's. Two of the film's atoms count as bonded up to 0.33 Å beyond their covalent radii's sum, but not a metal to a metal, Si or Ge, nor two cations that only share an edge. A bond is listed as broken or made only if their distance also changes by more than 0.5 Å.", "cells_with_a_value": 5, "free_gas_in_r²SCAN+rVV10": {"bonds_Å": [0.742], "wavenumbers_per_cm": [4400]}, "median_energy_of_solution_eV": {"r²SCAN+rVV10": -0.1, "rev-vdW-DF2": -0.05, "PBE0-D3(BJ)": -0.14, "r²SCAN": 0.03}, "methods_with_dispersion_agree": {"on_the_sign": true, "spread_eV": 0.09, "as_a_percent_of_r²SCAN+rVV10's": 90}, "r²SCAN+rVV10's_median_with_the_gas's_zero-point_energy_eV": 0.02, "by_cell": {"cell 1": {"energy_above_the_free_gas_eV": {"r²SCAN+rVV10": -0.09, "rev-vdW-DF2": -0.05, "PBE0-D3(BJ)": -0.12, "r²SCAN": 0.03}, "r²SCAN+rVV10": {"zero-point_energy_above_the_free_gas's_eV": 0.11, "gas's_wavenumbers_per_cm": [160, 340, 420, 430, 490, 4250], "gas's_bonds_Å": [0.752], "nearest_contacts_Å": "H···O 2.18, H···O 2.54, H···O 2.59, H···Si 2.81, H···O 2.88, H···O 2.99", "gas's_Bader_charge": -0.01, "from_its_centre_to_the_untouched_film's_nearest_atom_Å": 2.49, "film's_largest_move_Å": "O 0.06", "film's_strain_energy_eV": 0.01, "film's_bonds_changed": "none", "gas's_atoms_from_its_centre_Å": "H -0.25 0.26 0.10; H 0.25 -0.26 -0.10", "film's_atoms_within_4_Å_of_that_centre": "O -1.65 1.93 0.06; O 1.35 -0.72 -2.35; O 0.93 -2.36 1.25; Si 0.16 -1.49 2.43; O -1.43 -1.43 2.11; O 0.79 -0.07 2.89; O 0.72 2.02 -2.14; O 2.64 1.60 0.72; O -1.69 0.39 -2.67; Y 2.77 0.78 -1.68; O -3.06 -1.16 -0.83; O 0.60 3.27 1.15; Si -2.54 -0.91 -2.33; Y -1.69 2.50 -1.99; O -2.01 1.48 2.64; Si -2.35 2.43 1.38; Y 2.00 -2.61 -1.61; O 3.63 -0.89 -0.56; Y 0.07 2.06 3.22; Y 0.21 0.38 -3.83; O -1.50 -2.09 -2.88; Si 2.19 3.03 1.35"}}, "cell 2": {"energy_above_the_free_gas_eV": {"r²SCAN+rVV10": -0.08, "rev-vdW-DF2": -0.03, "PBE0-D3(BJ)": -0.14, "r²SCAN": 0.03}, "r²SCAN+rVV10": {"zero-point_energy_above_the_free_gas's_eV": 0.13, "gas's_wavenumbers_per_cm": [210, 330, 390, 560, 720, 4280], "gas's_bonds_Å": [0.751], "nearest_contacts_Å": "H···O 2.38, H···Y 2.51, H···O 2.57, H···O 2.63, H···O 2.63, H···O 2.68", "gas's_Bader_charge": 0.0, "from_its_centre_to_the_untouched_film's_nearest_atom_Å": 2.52, "film's_largest_move_Å": "O 0.10", "film's_strain_energy_eV": 0.03, "film's_bonds_changed": "none", "gas's_atoms_from_its_centre_Å": "H 0.31 -0.14 0.15; H -0.31 0.14 -0.15", "film's_atoms_within_4_Å_of_that_centre": "Y -0.80 0.84 2.22; O -0.09 -1.96 -1.72; O 1.04 -0.46 2.39; O 0.50 2.16 -1.51; O -2.74 -0.89 -0.21; O -0.27 2.69 1.01; O 2.31 -1.78 -0.58; O -2.46 1.48 0.85; Si 0.70 3.11 -0.18; Si 1.22 -2.77 -1.23; Si -3.29 0.63 -0.20; O 1.66 0.23 -2.91; Y -1.83 -2.95 -0.66; Si 0.84 1.68 -3.01; Si 2.60 -0.05 2.44; O 2.18 2.88 0.47; O -2.61 -0.37 2.68; O 3.58 -0.18 1.13; O -3.15 1.51 -1.62; O -0.52 1.13 -3.75; O -2.35 -0.88 -3.11; O 0.67 -3.94 -0.18"}}, "cell 3": {"energy_above_the_free_gas_eV": {"r²SCAN+rVV10": -0.22, "rev-vdW-DF2": -0.15, "PBE0-D3(BJ)": -0.22, "r²SCAN": -0.09}, "r²SCAN+rVV10": {"zero-point_energy_above_the_free_gas's_eV": 0.16, "gas's_wavenumbers_per_cm": [330, 480, 490, 660, 820, 4130], "gas's_bonds_Å": [0.76], "nearest_contacts_Å": "H···O 2.17, H···O 2.35, H···Y 2.56, H···O 2.58, H···Y 2.63, H···O 2.65", "gas's_Bader_charge": -0.01, "from_its_centre_to_the_untouched_film's_nearest_atom_Å": 2.5, "film's_largest_move_Å": "O 0.05", "film's_strain_energy_eV": 0.02, "film's_bonds_changed": "none", "gas's_atoms_from_its_centre_Å": "H -0.22 0.25 0.19; H 0.22 -0.25 -0.19", "film's_atoms_within_4_Å_of_that_centre": "O -1.24 1.31 1.78; Y 2.07 1.51 -0.44; Y -1.27 0.30 -2.28; O 2.35 -0.84 -0.98; O 1.41 1.64 1.75; O 0.68 1.46 -2.29; O 0.07 -2.82 -0.14; O -1.68 -1.81 1.38; O -2.25 -1.37 -1.07; Si -1.49 -2.42 -0.10; O -0.04 -1.63 -2.75; Si 0.07 1.83 2.63; O -2.94 1.31 -1.29; O 2.19 -1.77 2.25; O 1.01 3.52 -0.01; Y 1.45 -2.96 -1.79; Si -2.77 1.56 2.27"}}, "cell 4": {"energy_above_the_free_gas_eV": {"r²SCAN+rVV10": -0.1, "rev-vdW-DF2": -0.05, "PBE0-D3(BJ)": -0.11, "r²SCAN": 0.03}, "r²SCAN+rVV10": {"zero-point_energy_above_the_free_gas's_eV": 0.12, "gas's_wavenumbers_per_cm": [290, 350, 380, 510, 650, 4230], "gas's_bonds_Å": [0.753], "nearest_contacts_Å": "H···O 2.24, H···O 2.29, H···O 2.63, H···O 2.63, H···Y 2.72, H···Si 2.83", "gas's_Bader_charge": -0.02, "from_its_centre_to_the_untouched_film's_nearest_atom_Å": 2.57, "film's_largest_move_Å": "Y 0.08", "film's_strain_energy_eV": 0.03, "film's_bonds_changed": "none", "gas's_atoms_from_its_centre_Å": "H -0.14 0.27 0.22; H 0.14 -0.27 -0.22", "film's_atoms_within_4_Å_of_that_centre": "O 0.56 -2.26 -1.16; O -1.61 1.98 0.59; Y 1.12 2.13 -1.32; O 2.16 -1.60 0.82; O -0.67 1.50 -2.28; O 1.40 2.18 1.17; O 2.89 0.83 -0.62; O -3.09 -0.37 0.49; O 1.10 -0.45 2.92; Si 2.05 -2.32 -0.63; O -1.54 -1.77 2.11; Y 2.80 0.36 1.64; Si -3.04 1.27 0.36; Y 0.47 -2.53 2.20; O -1.94 -0.72 -2.82; Si -0.94 0.43 -3.47; Si -2.95 -1.09 2.04; O 0.42 -0.52 -3.72; Y -0.49 3.04 2.27; O 3.12 -1.58 -1.72; Y -0.53 -2.52 -2.97; O -3.44 1.53 -1.21"}}, "cell 5": {"energy_above_the_free_gas_eV": {"r²SCAN+rVV10": -0.12, "rev-vdW-DF2": -0.07, "PBE0-D3(BJ)": -0.14, "r²SCAN": -0.01}, "r²SCAN+rVV10": {"zero-point_energy_above_the_free_gas's_eV": 0.14, "gas's_wavenumbers_per_cm": [300, 430, 470, 520, 710, 4230], "gas's_bonds_Å": [0.754], "nearest_contacts_Å": "H···O 2.24, H···O 2.35, H···Y 2.54, H···O 2.58, H···O 2.66, H···O 2.70", "gas's_Bader_charge": 0.0, "from_its_centre_to_the_untouched_film's_nearest_atom_Å": 2.44, "film's_largest_move_Å": "O 0.16", "film's_strain_energy_eV": 0.04, "film's_bonds_changed": "none", "gas's_atoms_from_its_centre_Å": "H -0.24 0.25 -0.13; H 0.24 -0.25 0.13", "film's_atoms_within_4_Å_of_that_centre": "Y 2.17 1.32 -0.38; O 2.04 -0.79 1.36; O -2.29 -1.22 -0.68; O -1.90 1.88 0.23; O 0.48 2.81 -0.19; O -0.12 -2.75 -0.84; O 1.71 0.13 -2.33; Si -1.38 -1.99 -1.69; Si -0.74 2.80 0.90; O -0.69 -0.98 -2.79; O -0.44 2.01 2.31; Y 1.22 0.66 3.18; O 2.36 1.95 1.71; Si 0.86 -0.88 -3.28; Si 3.50 -1.30 0.87; O -1.91 -2.13 2.62; O 3.38 -1.86 -0.69; Si -3.39 1.97 -0.35"}}}, "run_times": ["r²SCAN+rVV10 relaxation and vibrations of the free gas, in VASP (2 atoms): 198 s on 16 vCPUs (AMD EPYC).", "single points in r²SCAN+rVV10, then rev-vdW-DF2, then r²SCAN, then PBE0-D3(BJ), in VASP, 16 runs (2 to 112 atoms): 162 to 3,004 s each on 16 vCPUs (AMD EPYC, Intel Xeon).", "r²SCAN+rVV10 relaxation of the film alone, in VASP, 9 runs (110 atoms): 250 to 1,769 s each on 16 vCPUs (AMD EPYC, Intel Xeon).", "the search for sites and paths with the learned potential PET-MAD-S 1.6, 5 runs (112 atoms): 3,387 to 10,463 s each on 16 vCPUs (AMD EPYC).", "r²SCAN+rVV10 relaxation of the gas at a site, in VASP, 19 runs (112 atoms): 215 to 777 s each on 16 vCPUs (AMD EPYC, Intel Xeon).", "r²SCAN+rVV10 search for the saddle at a top, in VASP, 40 runs (112 atoms): 337 to 4,310 s each on 16 vCPUs (AMD EPYC, Intel Xeon).", "r²SCAN+rVV10 relaxations from both sides of the highest top, in VASP, 5 runs (112 atoms): 1,578 to 2,840 s each on 16 vCPUs (AMD EPYC, Intel Xeon).", "single points in r²SCAN+rVV10, in VASP, 10 runs (110 atoms): 279 to 487 s each on 16 vCPUs (AMD EPYC, Intel Xeon).", "r²SCAN+rVV10 vibrations of the gas in the held film, in VASP, 10 runs (112 atoms): 697 to 1,320 s each on 16 vCPUs (AMD EPYC, Intel Xeon)."]}